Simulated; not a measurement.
{"series": "Ions by the loss of PF3 from RuH2(PF3)ₙ, in the gas", "what_changes": "the number of PF3 ligands, n", "about": "These values are gathered from the members' own records, and the series may have further members that aren't given here. A pair of members is compared in the methods that have both. The methods disagree on it if two put it in opposite orders, each by more than any stated margin, and it's otherwise too close to tell if one is within that margin. Signs are counted likewise. A percentage is null where the mean size is within the margin. Agreement between methods doesn't show that they're right.", "quantities": [{"quantity": "the threshold at 0 K of dissociative attachment, with the electron on what is lost, in eV", "methods_and_checks": ["A threshold is the least energy that an electron has to bring for the parts at rest, with no barrier or resonance calculated, and a negative one means that the step gives out energy. Single points in PySCF, in a triple-zeta basis with diffuse functions (quadruple zeta for CCSD(T)), on ωB97X-D3(BJ) structures, with a shared spin–orbit shift and, unless the value is vertical, zero-point energy. A member may never have been made. Each ion has the lowest form that any start reached. Other isomers weren't searched for, and may lie lower. Thresholds of attachment aren't checked against measurements."], "members": [{"member": "e⁻ + RuH2(PF3)2 → RuH2(PF3) + PF3⁻", "ωB97M-V": 1.98, "PBE0-D3(BJ)": 1.96, "r²SCAN-D4": 1.93, "B2GP-PLYP-D3(BJ)": 2.11}, {"member": "e⁻ + RuH2(PF3)3 → RuH2(PF3)2 + PF3⁻", "ωB97M-V": 2.09, "PBE0-D3(BJ)": 2.1, "r²SCAN-D4": 2.11, "B2GP-PLYP-D3(BJ)": 2.34}, {"member": "e⁻ + RuH2(PF3)4 → RuH2(PF3)3 + PF3⁻", "ωB97M-V": 2.25, "PBE0-D3(BJ)": 2.17, "r²SCAN-D4": 2.16, "B2GP-PLYP-D3(BJ)": 2.41}], "agreement": {"margin": 0.05, "all methods": {"on_each_member's_sign": {"agree": 3, "disagree": 0}, "on_each_pair's_order": {"agree": 2, "disagree": 0, "too_close_to_tell": 1}}, "PBE0-D3(BJ) against ωB97M-V": {"on_each_member's_sign": {"agree": 3, "disagree": 0}, "on_each_pair's_order": {"agree": 3, "disagree": 0}, "mean_difference": -0.03, "mean_absolute_difference_as_percent_of_the_mean_size": 1.7, "mean_absolute_difference_in_changes_between_members_as_percent_of_their_mean_size": 33.3}, "r²SCAN-D4 against ωB97M-V": {"on_each_member's_sign": {"agree": 3, "disagree": 0}, "on_each_pair's_order": {"agree": 2, "disagree": 0, "too_close_to_tell": 1}, "mean_difference": -0.04, "mean_absolute_difference_as_percent_of_the_mean_size": 2.5, "mean_absolute_difference_in_changes_between_members_as_percent_of_their_mean_size": 40.7}, "B2GP-PLYP-D3(BJ) against ωB97M-V": {"on_each_member's_sign": {"agree": 3, "disagree": 0}, "on_each_pair's_order": {"agree": 3, "disagree": 0}, "mean_difference": 0.18, "mean_absolute_difference_as_percent_of_the_mean_size": 8.5, "mean_absolute_difference_in_changes_between_members_as_percent_of_their_mean_size": 44.4}}}, {"quantity": "the threshold at 0 K of dissociative ionisation, in eV", "methods_and_checks": ["A threshold is the least energy that an electron has to bring for the parts at rest, with no barrier or resonance calculated, and a negative one means that the step gives out energy. Single points in PySCF, in a triple-zeta basis with diffuse functions (quadruple zeta for CCSD(T)), on ωB97X-D3(BJ) structures, with a shared spin–orbit shift and, unless the value is vertical, zero-point energy. A member may never have been made. Each ion has the lowest form that any start reached. Other isomers weren't searched for, and may lie lower. The check that follows covers only the members that are marked as within it. On 16 measured thresholds of dissociative ionisation (of halomethanes, three hydrides and three carbonyls), ωB97M-V is off by a mean of 0.25 eV (2.1%), which passes the limit of 3% that was set beforehand, as do its trends."], "members": [{"member": "e⁻ + RuH2(PF3)3 → RuH2(PF3)2⁺ (rearranged) + PF3 + 2 e⁻", "note": "RuH2(PF3)2⁺ has 1 new H–H contact at a bonding distance (0.99 Å). So this value isn't comparable with an intact ion's.", "ωB97M-V": 9.9, "PBE0-D3(BJ)": 10.06, "r²SCAN-D4": 10.21, "B2GP-PLYP-D3(BJ)": 10.4}, {"member": "e⁻ + RuH2(PF3)4 → RuH2(PF3)3⁺ (rearranged) + PF3 + 2 e⁻", "note": "RuH2(PF3)3⁺ has 1 new H–H contact at a bonding distance (0.82 Å). So this value isn't comparable with an intact ion's.", "ωB97M-V": 9.93, "PBE0-D3(BJ)": 9.98, "r²SCAN-D4": 10.1, "B2GP-PLYP-D3(BJ)": 10.29}], "agreement": {"margin": 0.05, "all methods": {"on_each_member's_sign": {"agree": 2, "disagree": 0}, "on_each_pair's_order": {"agree": 0, "disagree": 0, "too_close_to_tell": 1}}, "PBE0-D3(BJ) against ωB97M-V": {"on_each_member's_sign": {"agree": 2, "disagree": 0}, "on_each_pair's_order": {"agree": 0, "disagree": 0, "too_close_to_tell": 1}, "mean_difference": 0.105, "mean_absolute_difference_as_percent_of_the_mean_size": 1.1, "mean_absolute_difference_in_changes_between_members_as_percent_of_their_mean_size": null}, "r²SCAN-D4 against ωB97M-V": {"on_each_member's_sign": {"agree": 2, "disagree": 0}, "on_each_pair's_order": {"agree": 0, "disagree": 0, "too_close_to_tell": 1}, "mean_difference": 0.24, "mean_absolute_difference_as_percent_of_the_mean_size": 2.4, "mean_absolute_difference_in_changes_between_members_as_percent_of_their_mean_size": null}, "B2GP-PLYP-D3(BJ) against ωB97M-V": {"on_each_member's_sign": {"agree": 2, "disagree": 0}, "on_each_pair's_order": {"agree": 0, "disagree": 0, "too_close_to_tell": 1}, "mean_difference": 0.43, "mean_absolute_difference_as_percent_of_the_mean_size": 4.3, "mean_absolute_difference_in_changes_between_members_as_percent_of_their_mean_size": null}}}, {"quantity": "the threshold at 0 K of dissociative attachment, with the electron on what remains, in eV", "methods_and_checks": ["A threshold is the least energy that an electron has to bring for the parts at rest, with no barrier or resonance calculated, and a negative one means that the step gives out energy. Single points in PySCF, in a triple-zeta basis with diffuse functions (quadruple zeta for CCSD(T)), on ωB97X-D3(BJ) structures, with a shared spin–orbit shift and, unless the value is vertical, zero-point energy. A member may never have been made. Each ion has the lowest form that any start reached. Other isomers weren't searched for, and may lie lower. Thresholds of attachment aren't checked against measurements."], "members": [{"member": "e⁻ + RuH2(PF3)3 → RuH2(PF3)2⁻ + PF3", "ωB97M-V": -0.26, "PBE0-D3(BJ)": -0.13, "r²SCAN-D4": -0.16, "B2GP-PLYP-D3(BJ)": -0.1}, {"member": "e⁻ + RuH2(PF3)4 → RuH2(PF3)3⁻ + PF3", "ωB97M-V": -0.34, "PBE0-D3(BJ)": -0.31, "r²SCAN-D4": -0.37, "B2GP-PLYP-D3(BJ)": -0.34}], "agreement": {"margin": 0.05, "all methods": {"on_each_member's_sign": {"agree": 2, "disagree": 0}, "on_each_pair's_order": {"agree": 1, "disagree": 0}}, "PBE0-D3(BJ) against ωB97M-V": {"on_each_member's_sign": {"agree": 2, "disagree": 0}, "on_each_pair's_order": {"agree": 1, "disagree": 0}, "mean_difference": 0.08, "mean_absolute_difference_as_percent_of_the_mean_size": 26.7, "mean_absolute_difference_in_changes_between_members_as_percent_of_their_mean_size": 125.0}, "r²SCAN-D4 against ωB97M-V": {"on_each_member's_sign": {"agree": 2, "disagree": 0}, "on_each_pair's_order": {"agree": 1, "disagree": 0}, "mean_difference": 0.035, "mean_absolute_difference_as_percent_of_the_mean_size": 21.7, "mean_absolute_difference_in_changes_between_members_as_percent_of_their_mean_size": 162.5}, "B2GP-PLYP-D3(BJ) against ωB97M-V": {"on_each_member's_sign": {"agree": 2, "disagree": 0}, "on_each_pair's_order": {"agree": 1, "disagree": 0}, "mean_difference": 0.08, "mean_absolute_difference_as_percent_of_the_mean_size": 26.7, "mean_absolute_difference_in_changes_between_members_as_percent_of_their_mean_size": 200.0}}}]}